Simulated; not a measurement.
{"formula": "KAu4Sn6", "space_group": "Fddd", "property": "Mössbauer parameters", "of": {"nucleus": "119Sn"}, "method": {"name": "r²SCAN", "program": "dft", "known_error": "In our tests its isomer shifts missed 27 measured ones by 0.12 mm/s on average, and its splittings were typically a quarter off, and too large for tin(II)."}, "notes": ["The parameters are for atoms at rest. Velocities are for the γ ray of 23.87 keV. The splitting has the sign of eQVzz, for the excited level's tabulated quadrupole moment Q of −132 mb (Stone, IAEA, INDC(NDS)-0833, 2021). A site's number counts its element's sites in the structure's order.", "The isomer shift is against CaSnO₃ or SnO₂, from the density at the nucleus by a straight line that is fitted to the measured shifts of 27 sites. How well it ranks similar crystals hasn't been tested.", "Spin–orbit coupling is left out, which can move the gradients at and beside Au and Sn. In our tests it moved some heavy elements' by next to nothing, and Bi's in Bi₂Se₃ by over half."], "structure": {"origin_choice": 2, "cell": {"a": 8.818, "b": 10.097, "c": 24.395}, "sites": [["K", "8a", 0.125, 0.125, 0.125], ["Au", "16g", 0.125, 0.125, 0.3182], ["Au", "16g", 0.125, 0.125, 0.4383], ["Sn", "16f", 0.125, 0.4784, 0.125], ["Sn", "32h", 0.1224, 0.3732, 0.2589]], "relaxed_in": "r²SCAN", "starting_structure": "a measured one from the Crystallography Open Database"}, "values": {"sites": {"Sn1": {"isomer_shift_mm_per_s": 2.2, "quadrupole_splitting_mm_per_s": -0.97, "Vzz_1e21_V_per_m2": 11.6, "asymmetry": 0.27, "Vzz_axis": "at 67° to its shortest bond (to Au)"}, "Sn2": {"isomer_shift_mm_per_s": 2.52, "quadrupole_splitting_mm_per_s": 0.66, "Vzz_1e21_V_per_m2": -7.89, "asymmetry": 0.23, "Vzz_axis": "at 27° to its shortest bond (to Au)"}}, "mean_isomer_shift_mm_per_s": 2.41}, "ground_state": {"method": "r²SCAN", "program": "dft", "energy_above_hull_meV_per_atom": 0, "magnetic_order": "none"}, "notes_on_the_results": {"notes": ["By Löwdin's projections, Sn1's valence shell holds 1.59 s and 2.74 p electrons, of which the p orbital along the axis of Vzz holds 0.80 electrons, and the two across it 0.97 each on average; Sn2's valence shell holds 1.68 s and 2.62 p electrons, of which the p orbital along the axis of Vzz holds 0.96 electrons, and the two across it 0.83 each on average. These counts move charge from anions to cations, so they compare only between sites with like neighbours, and to about 0.03 electron. In our tests an imbalance of under 0.2 electron followed the gradient poorly. In a few test crystals an s electron was worth about +3.6 mm/s of shift, and a p electron −0.4."]}, "run_times": {"this_property": ["r²SCAN single point with electric field gradients, 2 runs (22 atoms): 21 s (189 k-points) and 38 s (384 k-points) on 16 vCPUs (AMD EPYC).", "r²SCAN single point (22 atoms, 189 k-points): 32 s on 16 vCPUs (AMD EPYC).", "Together these used 24 vCPU-minutes."]}}